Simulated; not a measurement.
{"what": "Modifying a surface, as before an etch: added HCl, on bare diamond(100), with symmetric dimers (2×1)", "coverage": "4 HCl molecules in the cell, which is 4.0 per nm², or 1/4 for each (1×1) cell of the unreconstructed face", "series": "The coverage changes, through 1, 4, 8, 12 and 16 in the cell.", "method": "Plane-wave PAW DFT in our DFT code, with a smooth cutoff centred on 570 eV, a Γ-centred 3×3 mesh, a dipole correction, and Gaussian smearing of 0.02 eV, extrapolated to zero. Slabs and gases were relaxed in r²SCAN+rVV10. RPBE, rev-vdW-DF2 and HSE06 are single points on the r²SCAN+rVV10 structures and lattice, and of those only rev-vdW-DF2 has dispersion. The cell keeps the untreated lattice, so a modified layer can be strained. Energies have no zero-point, thermal or spin–orbit terms, and none is a barrier. Each slab's energy had a search for lower electronic states, spin-polarised ones included (a lighter one in HSE06). Each gas is the lowest of a few shapes, in each functional's own lowest spin, which needn't be the measured ground state.", "starting_surface": "C₁₂₈H₁₆, over 101.2 Å². The slab was cut from the bulk crystal, with 8 atomic layers and a back of H-ended dimers. The lowest 3 layers and their H are held. In r²SCAN+rVV10 this slab is slightly lower with weak magnetic moments, which may be an artefact of the functional.", "search": "Basin hopping with short anneals, on the learned potentials PET-MAD-XS and PET-MAD-S (1.6), which have no spin, tried 10,440 structures, with the added atoms on the surface, in its bonds and beneath it. The lowest structures with other added elements were also tried here, first on a learned potential. The surface's own atoms could move, but none was added or lost. A structure didn't count if a molecule had come off (but for a hydride that hydrogen bonds hold), if two like added atoms had bonded, if one lay among the held atoms, or if it stood over 6 Å above the starting top. DFT calculated 10 of them and relaxed 8, with PET-MAD-S choosing the optimiser's steps. 6 others went uncalculated, for want of time. The lowest in this cell needn't be the real surface's form, nor one that it can reach.", "known_errors": "This kind's check against measurements passed for structures, and missed for energies and levels. In r²SCAN+rVV10, 25 bond lengths of adatoms on metals, Si and Ge were off by a mean 1.3% (0.03 Å), and the commonest site was right in all 30 layers, though for I on Ni(100) the lowest structure was a rebuilt one, and not the measured overlayer. It overbound H, O, Cl and I on metals by a mean 12% of the bond to the free atom (0.41 eV in 14 cases, against a mark of 8%), and by 28% in the four with a halogen. On those 14, rev-vdW-DF2 erred by 12% and RPBE by 5%. They take the lowest calculated coverage, which can be below the measured one. In r²SCAN+rVV10, eight changes of a work function, ionisation energy or electron affinity were off by a mean 38% (0.51 eV, against a mark of 25%), and 11 of 12 measured signs were right. The largest error was 87% (2.6 eV), for O on diamond, where the search found a rebuilt layer that the real surface needn't have. No binding energy was checked on a semiconductor. Against nine measured enthalpies of reactions among main-group gases, the bare electronic energies were off by a mean 2% (0.16 eV) in r²SCAN+rVV10, 8% in RPBE, 5% in rev-vdW-DF2 and 2% in HSE06. Against four of tungsten's fluorides, which also lack spin–orbit coupling, r²SCAN+rVV10 overbound by a mean 7% (0.9 eV). Removal energies haven't been checked against measurements, and aren't etch rates. They can jump by several eV between coverages, with how well the hole heals. Of about 1,600 whose remaining atoms another calculation also reached, a fifth were over 10% lower with the rest in its lowest known form. RPBE's removal energies can be far below the others'. In one test each on Si, TiN and HfO₂, relaxing the slabs in RPBE at its own volume raised them by 1, 5 and 19% (up to 0.65 eV), which closed under a fifth of that difference. A second search, twice as hard and from another seed, ended over 0.05 eV a cell above or below the first in 3 of 78 plain overlayers, and in 33 of 76 rebuilt layers. Those 33 differed by a median 3% of the mean reaction energy (0.04 eV), and four by over 10%. On the same structures and one k-point, VASP differed from our DFT code by a mean 0.7% in both 173 reaction energies (0.01 eV) and 100 removal energies (0.03 eV).", "lowest_structure_in_r²SCAN+rVV10": "The added atoms lie on the surface, and break none of its back bonds. Still whole: 0 of the 4 HCl.", "reaction_energies_eV (negative is downhill)": [{"reaction": "HCl(g) → HCl(surface, split or whole)", "mean_from_the_starting_surface": {"r²SCAN+rVV10": -3.47, "RPBE": -2.73, "rev-vdW-DF2": -3.3, "HSE06": -3.27}, "methods_on_its_sign": "they agree", "mean_from_1_to_4_in_the_cell": {"r²SCAN+rVV10": -3.48, "RPBE": -2.74, "rev-vdW-DF2": -3.31, "HSE06": -3.28}}], "taking_off_an_atom": {"about": "The energy to take one atom of the surface into the gas, alone or with ligands from within 5 Å. PET-MAD-S ranked up to 12 unlike atoms that have enough within that reach, mostly with only their own and the nearest others, and DFT relaxed what the easiest of those left behind. That had no further search, so each value is an upper bound on its reaction's energy in this cell. A lone atom was taken from a modified site. Bonds and moves are net changes, since a like atom can drop into the hole. Only these products were tried.", "from_this_surface": [{"leaves_as": "CCl(g)", "its_unpaired_electrons_in_r²SCAN+rVV10": 1, "energy_eV": {"r²SCAN+rVV10": 8.64, "RPBE": 7.86, "rev-vdW-DF2": 8.94, "HSE06": 8.9}, "methods_on_the_sign": "they agree", "bonds_cut": {"C–C": 3}, "its_ligands": "It had 1 of its 1 ligand already.", "atoms_tried": 7, "largest_move_of_the_rest_Å": 0.4, "doubts": ["Some of these results are doubtful; see the notes after them."], "notes_on_the_results": {"doubts": ["In r²SCAN+rVV10 the program warned of: unconfirmed state.", "In RPBE the program warned of: unconfirmed state.", "In rev-vdW-DF2 the program warned of: unconfirmed state."]}}, {"leaves_as": "CCl₂(g)", "its_unpaired_electrons_in_r²SCAN+rVV10": 0, "energy_eV": {"r²SCAN+rVV10": 9.37, "RPBE": 7.85, "rev-vdW-DF2": 9.24, "HSE06": 9.27}, "methods_on_the_sign": "they agree", "bonds_cut": {"C–Cl": 2, "C–C": 3}, "its_ligands": "It had none of its 2 ligands, and took 2 from other atoms.", "atoms_tried": 5, "largest_move_of_the_rest_Å": 0.44}], "from_the_starting_surface": [{"leaves_as": "C(g)", "its_unpaired_electrons_in_r²SCAN+rVV10": 2, "energy_eV": {"r²SCAN+rVV10": 9.87, "RPBE": 9.75, "rev-vdW-DF2": 10.45, "HSE06": 10.34}, "methods_on_the_sign": "they agree", "bonds_cut": {"C–C": 3}, "atoms_tried": 3, "largest_move_of_the_rest_Å": 0.55, "doubts": ["Some of these results are doubtful; see the notes after them."], "notes_on_the_results": {"doubts": ["In r²SCAN+rVV10 the program warned of: unconfirmed state.", "In RPBE the program warned of: unconfirmed state.", "In rev-vdW-DF2 the program warned of: unconfirmed state."]}}]}, "the_modified_layer": {"about": "All in r²SCAN+rVV10, as means over each group. For the surface's own atoms, two numbers are the values before and after the modification. Bonds are judged by distance. A back bond joins two of the starting surface's atoms, other than H and terminal groups, and counts as broken once it's 25% longer or another atom has gone into it. ICOHP (more negative for a stronger covalent bond, and not a bond energy) and the bond order ICOBI come from our DFT code's own, still provisional projection, and compare only between bonds of the same elements. Bader's charges are left out where their basins are in doubt. Löwdin's depend on the projection, and show only trends.", "added_atoms": [{"atoms": "4 Cl, bonded to 1 C", "height_over_those_Å": 1.62, "Bader_charge_e": -0.26, "Löwdin_charge_e": -0.04, "Cl–C": {"length_Å": 1.788, "ICOHP_eV": -8.17, "ICOBI": 0.95}}, {"atoms": "4 H, bonded to 1 C", "height_over_those_Å": 1.01, "Bader_charge_e": 0.06, "Löwdin_charge_e": 0.22, "H–C": {"length_Å": 1.089, "ICOHP_eV": -8.33, "ICOBI": 0.9}}], "lowest_and_highest_added_atom_over_the_starting_top_Å": [1.14, 1.71], "mean_distance_to_the_nearest_like_added_atom_Å": {"H": 5.03, "Cl": 5.03}, "the_surface's_atoms": [{"atoms": "4 C, bonded to 1 Cl of the added atoms", "rise_Å": 0.11, "Bader_charge_e": [-0.04, 0.14], "change_of_Löwdin_charge_e": 0.05, "size_of_the_Hirshfeld_moment_μB": [0.26, 0], "back_bonds_an_atom": {"before": 3.0, "kept": 3.0}, "kept_back_bonds": {"to": "C", "length_Å": [1.47, 1.561], "ICOHP_eV": [-12.84, -10.23], "ICOBI": [1.186, 0.948]}}, {"atoms": "4 C, bonded to 1 H of the added atoms", "rise_Å": 0.13, "Bader_charge_e": [-0.04, 0.04], "change_of_Löwdin_charge_e": -0.13, "size_of_the_Hirshfeld_moment_μB": [0.26, 0], "back_bonds_an_atom": {"before": 3.0, "kept": 3.0}, "kept_back_bonds": {"to": "C", "length_Å": [1.469, 1.561], "ICOHP_eV": [-12.84, -10.17], "ICOBI": [1.184, 0.952]}}], "broken_back_bonds_in_the_cell": 0, "the_cell's_net_and_summed_absolute_moments_μB": {"before": [0.0, 4.2]}}, "levels_eV": {"about": "The edges are the highest filled and lowest empty levels on the mesh, from the vacuum over the top face. The whole slab's are often states of its untreated back, so the upper half's take only levels with a third or more of their weight above about the starting slab's middle, and can jump by 1 eV or more as a level crosses that share. They are a thin slab's, which may be surface states, and aren't the bulk's ionisation energy or electron affinity.", "edges": {"r²SCAN+rVV10": {"before": {"whole_slab": [-5.97, -4.09], "upper_half": [-5.97, -4.09]}, "after": {"whole_slab": [-6.24, -3.72], "upper_half": [-6.24, -3.72]}}, "HSE06": {"before": {"whole_slab": [-6.35, -3.8], "upper_half": [-6.35, -3.8]}, "after": {"whole_slab": [-6.68, -3.24], "upper_half": [-6.68, -3.24]}}}, "rise_of_the_vacuum_level_over_the_held_atoms'_potential": {"r²SCAN+rVV10": -0.27, "RPBE": -0.34, "rev-vdW-DF2": -0.43, "HSE06": -0.31}}, "other_structures": {"others_that_r²SCAN+rVV10_relaxed_to_within_0.01_to_0.2_eV_a_cell": 3, "some_with_other_sites_or_bonds (which needn't be the next lowest)": [{"r²SCAN+rVV10_energy_above_this_one_eV_a_cell": 1.83, "added_atoms": "4 Cl bonded to 1 C; 4 H bonded to 1 C. Broken bonds of the surface's own: 2. New ones: 2."}]}, "structure": {"about": "Relaxed in r²SCAN+rVV10, in Cartesian Å, and without its 64 deepest atoms.", "cell": [[10.062, 0.0, 0.0], [0.0, 10.062, 0.0], [0.0, 0.0, 27.0]], "added": ["Cl 0.00 6.01 10.74", "Cl 5.03 6.01 10.74", "Cl 7.55 0.98 10.74", "Cl 2.52 0.98 10.74", "H 7.55 3.75 10.17", "H 2.52 3.75 10.17", "H 0.00 8.78 10.17", "H 5.03 8.78 10.17"], "others": ["C 7.55 3.35 9.16", "C 2.52 3.35 9.16", "C 0.00 8.38 9.16", "C 5.03 8.38 9.16", "C 7.55 1.73 9.12", "C 0.00 6.76 9.12", "C 2.52 1.73 9.12", "C 5.03 6.76 9.12", "C 0.00 3.22 8.99", "C 5.03 3.22 8.99", "C 7.55 8.25 8.99", "C 2.52 8.25 8.99", "C 7.55 6.88 8.99", "C 0.00 1.85 8.99", "C 2.52 6.88 8.99", "C 5.03 1.85 8.99", "C 6.30 3.71 8.34", "C 8.79 3.71 8.34", "C 3.76 3.71 8.34", "C 1.27 3.71 8.34", "C 6.28 8.74 8.34", "C 1.24 8.74 8.34", "C 3.79 8.74 8.34", "C 8.82 8.74 8.34", "C 3.78 6.41 8.31", "C 6.30 1.38 8.31", "C 8.82 6.41 8.31", "C 1.27 1.38 8.31", "C 6.28 6.41 8.31", "C 1.25 6.41 8.31", "C 8.79 1.38 8.31", "C 3.76 1.38 8.31", "C 6.29 5.04 7.52", "C 8.81 5.04 7.52", "C 1.26 5.04 7.52", "C 3.77 5.04 7.52", "C 8.80 0.01 7.52", "C 3.77 0.01 7.52", "C 6.29 0.01 7.52", "C 1.26 0.01 7.52", "C 6.32 2.56 7.29", "C 8.78 2.56 7.29", "C 3.75 2.56 7.29", "C 6.26 7.60 7.29", "C 1.28 2.56 7.29", "C 3.80 7.60 7.29", "C 8.83 7.60 7.29", "C 1.23 7.60 7.29", "C 5.03 5.04 6.59", "C 7.55 5.04 6.59", "C 2.52 5.04 6.59", "C 0.00 5.04 6.59", "C 5.03 0.01 6.59", "C 7.55 0.01 6.59", "C 0.00 0.01 6.59", "C 2.52 0.01 6.59", "C 5.03 2.56 6.46", "C 0.00 2.56 6.46", "C 7.55 7.59 6.46", "C 2.52 7.59 6.46", "C 5.03 7.59 6.43", "C 7.55 2.56 6.43", "C 2.52 2.56 6.43", "C 0.00 7.59 6.43", "C 7.55 6.29 5.69", "C 2.52 6.29 5.69", "C 5.03 1.26 5.68", "C 0.00 1.26 5.68", "C 5.03 6.29 5.68", "C 0.00 6.29 5.68", "C 7.55 1.26 5.68", "C 2.52 1.26 5.68", "C 5.03 3.82 5.57", "C 0.00 3.82 5.57", "C 7.55 8.85 5.57", "C 2.52 8.85 5.57", "C 7.55 3.82 5.56", "C 2.52 3.82 5.56", "C 5.03 8.85 5.56", "C 0.00 8.85 5.56"]}, "run_times": ["r²SCAN+rVV10 relaxation of the starting surface in our DFT code, with other functionals' single points (144 atoms): 2,129 s on 16 vCPUs (AMD EPYC).", "r²SCAN+rVV10 relaxations of a gas in our DFT code, with other functionals' single points, 4 runs (1 to 3 atoms): 117 to 727 s each on 8 vCPUs (AMD EPYC, Intel Xeon).", "relaxations with the treatment undone, on the learned potential PET-MAD-S (1.6): 105 s on 16 vCPUs (AMD EPYC 9755).", "r²SCAN+rVV10 relaxations of the surfaces that products leave behind, in our DFT code, with other functionals' single points, 2 runs (143 to 150 atoms): 2,890 to 11,802 s each on 16 vCPUs (AMD EPYC, Intel Xeon 6975P-C).", "HSE06 single points in our DFT code, from r²SCAN+rVV10's states (143 atoms): 88 s on one H200.", "basin hopping on the learned potentials PET-MAD-XS and PET-MAD-S (1.6), 2 runs (152 atoms): 3,852 to 5,102 s each on 16 vCPUs (AMD EPYC, Intel Xeon).", "r²SCAN+rVV10 relaxations of a coverage's candidates in our DFT code, with other functionals' single points (152 atoms): 18,082 s on 16 vCPUs (Intel Xeon).", "relaxations with a learned potential, and not DFT (152 atoms): 2 s on one shared H100.", "HSE06 single points in our DFT code, from r²SCAN+rVV10's states (149 atoms): 158 s on one H100.", "a look for atoms to remove, on the learned potential PET-MAD-S (1.6): 145 s on 16 vCPUs (AMD EPYC 9755)."]}